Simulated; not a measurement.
{"formula": "Mg2RhIrSn4", "space_group": "Amm2", "property": "Bader charges", "method": {"name": "r²SCAN, with Bader's analysis of the density", "program": "our DFT code", "known_error": "In our tests on over 100 crystals, our DFT code's and VASP's mean charges of an element differed by 0.01 e in the median, and by about 0.3 e at most, in perchlorates, where our DFT code's match a calculation with all the electrons."}, "notes": ["Sites are numbered by element in the order of the structure's list, and are given only where an element's atoms differ by 0.05 e or more.", "A Bader charge is not an oxidation state: in a salt it's usually smaller, and in an alloy it also counts how the atoms share the space.", "Our own script averages the atoms' charges, and gives any maximum of the density on a bond between two like atoms of a non-metal or metalloid to those atoms.", "Electrons between the atoms, as in an electride, count as an atom's unless the density has a maximum there.", "The values leave out spin–orbit coupling.", "The remaining notes are on the crystal's structure and ground state.", "r²SCAN puts grey tin, the reference for Sn, about 0.1 eV per atom too far below white tin, the metal (against the real difference in Mehl et al., arXiv:2010.07168). So a metal's formation energy can be about 0.1 eV too high for each Sn atom, as our fit to measured intermetallics also finds, with a wide scatter. That changes its energy above the hull only where elemental Sn is a competing phase."], "structure": {"cell": {"a": 8.13, "b": 4.069, "c": 9.849}, "sites": [["Mg", "2a", 0, 0, 0], ["Mg", "2b", 0.5, 0, 0.1363], ["Rh", "2a", 0, 0, 0.284], ["Ir", "2b", 0.5, 0, 0.8507], ["Sn", "4c", 0.2031, 0, 0.7098], ["Sn", "4c", 0.2955, 0, 0.4246]], "relaxed_in": "r²SCAN", "starting_structure": "a calculated one from the Open Quantum Materials Database"}, "values": {"mean_charges_e": {"Mg": 1.57, "Rh": -1.54, "Ir": -1.94, "Sn": 0.08}, "charges_of_unlike_sites_e": {"Sn1": 0.05, "Sn2": 0.11}, "mean_basin_volumes_Å3": {"Mg": 7.1, "Rh": 25.4, "Ir": 28.6, "Sn": 23.7}}, "ground_state": {"method": "r²SCAN", "program": "our DFT code", "energy_above_hull_meV_per_atom": 7, "magnetic_order": "none"}, "run_times": {"this_property": ["Our DFT code, r²SCAN single point with Bader charges (8 atoms, 576 k-points): 52 s on 4 vCPUs (AMD EPYC)."]}}